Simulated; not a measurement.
{"formula": "GeSeS", "space_group": "P2_1/c", "property": "point defect", "of": {"defect": "Ge vacancy"}, "method": {"name": "HSE06 supercell at one k-point, with the atoms held where r²SCAN+rVV10 left them after a search in PBEsol, and corrected for its size", "program": "VASP 6.6.1, with our DFT code for the band gap and the permittivities, and pydefect 0.10.1 for the correction", "known_error": "This sort of defect wasn't checked systematically, but donors' levels deeper than 0.1 eV were 0.3 eV from measured ones on average, and anion vacancies' 0.5 eV."}, "notes": ["Charges from +2 to −4 were calculated, in a supercell of 48 atoms whose images lie 11.5 Å apart. There, at one mean-value k-point, away from Γ, VASP relaxed 55 defect structures with PBEsol, and then, with r²SCAN+rVV10, the best at each charge that the defect held. A relaxation stops, often at its first step in the second functional, once it is predicted to gain under 4 meV more in the first or 8 meV in the second, and that gain is counted. One that runs out of steps may have up to 50 meV left. The size correction (after Kumagai and Oba) uses a static permittivity of 5.7 to 8.2 by axis.", "At a charge of −2 or above, the vacancy's holes can bond the anions around it in many ways. So further starting structures brought those anions together, or moved one towards the empty site. The most promising new structures, if any, were also relaxed in r²SCAN+rVV10, and count where it finds them clearly lower. A still lower one isn't ruled out.", "The remaining notes are on the crystal's structure and ground state.", "The gap in r²SCAN+rVV10 is typically 20 to 30% too narrow, by our tests."], "caution": "Some of these results are doubtful; see the notes after them.", "values": {"host_band_gap_eV": 2.61, "stable_charges": [2, 0, -1, -2], "transition_levels": [{"charges": "+2/0", "above_valence_band_eV": null, "below_conduction_band_eV": null}, {"charges": "0/-1", "above_valence_band_eV": 1.81, "below_conduction_band_eV": 0.8}, {"charges": "-1/-2", "above_valence_band_eV": 1.87, "below_conduction_band_eV": 0.74}]}, "structure": {"cell": {"a": 6.207, "b": 8.434, "c": 5.989, "beta": 99.86}, "sites": [["Ge", "4e", 0.1269, 0.1388, 0.1275], ["Se", "4e", 0.2529, 0.6076, 0.5073], ["S", "4e", 0.2533, 0.1385, 0.4985]], "relaxed_in": "r²SCAN+rVV10", "starting_structure": "a calculated one, made by putting other elements into a structure from the Materials Project or the Crystallography Open Database and relaxing it with the learned potential PET-OMat"}, "ground_state": {"method": "r²SCAN+rVV10", "program": "our DFT code", "energy_above_hull_meV_per_atom": 7, "magnetic_order": "none"}, "notes_on_the_results": {"notes": ["VASP then ran HSE06 on five of the defect's structures and on the perfect cell, with the atoms held. Those are the states that were stable in r²SCAN or might become so, and the hybrid hasn't tested any other charge. The valence-band top is the perfect cell's highest level, moved by r²SCAN's step from its k-point to the true top, and the gap of 2.6 eV is HSE06's by our DFT code.", "A hybrid can put a charge's structures and spins in another order than r²SCAN+rVV10 does, and tends to favour bonds between anions. So any other one that r²SCAN+rVV10 had relaxed was to be repeated too, if by r²SCAN+rVV10's differences of energy it would come within 0.2 eV of being stable in HSE06, within 0.5 eV at a charge that HSE06 hadn't yet run, or within 0.8 eV where it has more such bonds than r²SCAN+rVV10's choice. That added five runs, at a charge of +2, +1, −1 and −2, but none of them changes the stable states.", "As the Fermi level rises through the gap, the defect's charge goes from +2 to 0, then −1, then −2. (0/−1) lies 1.81 eV above the valence-band top and 0.80 eV below the conduction-band bottom. (−1/−2) lies 1.87 eV above the valence-band top and 0.74 eV below the conduction-band bottom.", "At a charge of −2, one S atom nearby moves 1.2 Å towards the site, and then has 1 Se at 2.19 Å and 1 Ge at 2.27 Å. At a charge of −1, with one unpaired electron and 89% of the atoms' spin on two Se, one S atom nearby moves 1.1 Å towards the site, and then has 1 Se at 2.19 Å and 1 Ge at 2.27 Å. At a charge of 0, one Se atom nearby moves 2.1 Å, into the empty site, and then has 2 S at 2.24 to 2.29 Å and 1 Se at 2.32 Å. At a charge of +2, one Se atom nearby moves 1.4 Å away from the site, and then has 1 Se at 2.36 Å and 1 Ge at 2.42 Å, while one other Se atom moves 1.0 Å towards the site, and 6 atoms have between them formed 2 S–Se bonds of 2.18 to 2.21 Å and 1 Se–Se bond of 2.36 Å.", "At a charge of 0 it has in effect become Se on Ge's site beside a vacancy of Se. No barrier to that change was calculated, so a plain vacancy may persist, with other levels. Only the nearest neighbours are listed, so longer bonds may be left out.", "The charge −1 is stable by only 0.03 eV, which is within this method's error, so it may not be stable at all. HSE06 often makes so wide a gap too narrow, by a few tenths of an eV or, in the widest, by over 2 eV, so levels may lie further from one edge or both than is given, and one just inside the true gap may be missed.", "At one or more charges, the potentials at the distant atoms, on which the correction for the supercell's size is aligned, disagree among themselves. So that correction is unusually uncertain there, and the values that it's likeliest to spoil aren't given."]}, "run_times": {"this_property": ["Our DFT code, r²SCAN single point, 2 runs (12 atoms): 9 s (36 k-points) and 17 s (126 k-points) on 4 vCPUs (AMD EPYC).", "Our DFT code, r²SCAN single point with band energies, 2 runs (12 atoms, 36 k-points): 8 s (bands at 56 k-points) and 12 s (bands at 95 k-points) on 16 vCPUs (AMD EPYC).", "Our DFT code, r²SCAN single point with band energies, 3 runs (12 atoms): from 13 s (36 k-points, bands at 30 k-points) to 17 s (60 k-points, bands at 4 k-points) on 4 vCPUs (AMD EPYC), summing to 46 s.", "Our DFT code, HSE06 single point with band energies (12 atoms, 45 k-points, bands at 6 k-points): 2.6 min on 16 vCPUs (AMD EPYC).", "Our DFT code, r²SCAN DFPT Γ-point phonons, permittivity and Born charges with their ground state (12 atoms, 60 k-points, further k-points of its own for the field's response): 53 s on 16 vCPUs (AMD EPYC).", "pydefect, finite-size charge corrections, 61 runs: 2 to 4 s each on 4 vCPUs, summing to 2.2 min.", "Its runs, timed or not, include those on the perfect crystal, and the semilocal search for the defect's structures."]}}